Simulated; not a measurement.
{"conductor": "Mo (bcc)", "grain_boundary": "asymmetric 40.5° boundary (5 -14 3)/(-5 -13 6) (Σ23)", "guest": "O", "series": ["One O atom in each repeat of the asymmetric 40.5° boundary (5 -14 3)/(-5 -13 6) (Σ23) of Mo (bcc)"], "method_of_the_energies": "Plane-wave PAW DFT in our DFT code, at 0 K, without vibrations or spin–orbit coupling. The periodic cell has 288 atoms, and two boundaries about 15 Å apart, which an inversion makes alike. r²SCAN relaxed its atoms (to 0.015 eV/Å, on a coarser mesh, and without the program's test for saddles) and its third vector. The energies are single points on a mesh of 14 k-points in the whole zone, in a single layer along the normal, with a Gaussian smearing of 0.15 eV extrapolated to none, and with the search for lower electronic states on. Those in PBEsol and RPBE are on r²SCAN's structures, scaled evenly to each method's own bulk volume. The plane waves fade out smoothly around 540 eV in r²SCAN, 510 eV in PBEsol and 510 eV in RPBE. The segregation energy is the cost of moving the guest to the boundary from the perfect crystal, so a negative one favours the boundary. In the perfect crystal the guest has the lowest of 3 forms that r²SCAN relaxed, in holes that a learned potential proposed or in an atom's place. That cell is fixed, and has 144 sites and 64 k-points. Any of the host's atoms that are gained or lost count at the bulk's energy. The clean boundary has the same cutoffs and k-points.", "method_of_the_resistance": "Landauer transmission at zero bias between two semi-infinite perfect crystals, from plane-wave PAW DFT in our DFT code, in r²SCAN, PBEsol and LAK (the meta-GGA of Lebeda, Aschebrock and Kümmel), all on one structure. The junction's potential comes from a slab of 433 atoms, with about 15 Å or more of each crystal, k-points that span 38 Å or more, a Gaussian smearing of 0.1 eV and no search for lower electronic states. Each crystal's potential comes from a bulk run of its own. The plane waves fade out smoothly around 540 eV in r²SCAN, 510 eV in PBEsol and 570 eV in LAK. The conductance per area, G, is averaged over the electrons' energies at 300 K, with the atoms at rest, and is summed over 42 inequivalent k-points in r²SCAN, on a fixed mesh of 10×8. With G₁ and G₂ the perfect crystals' ballistic conductances, the specific resistance is 1/G − (1/G₁ + 1/G₂)/2, a formula that takes the arriving electrons' directions to be randomised. 1 fΩ m² is 10⁻¹⁵ Ω m². The junction is one boundary of the periodic cell, cut midway to the next on each side, and not relaxed again. The program's second, refined self-consistent run was left out.", "structure_found_by": "The clean boundary is the lowest that r²SCAN relaxed after a search on learned potentials. The learned potential PET-MAD relaxed one O atom in each of 262 of the boundary's holes, which gave 86 unlike sites that lie within 4 Å of its plane and beside a disturbed atom. This series takes that potential's three lowest, and others spread evenly over its ranks. This one was number 27 from the lowest, and r²SCAN relaxed it, with no annealing. The guests repeat with the cell.", "tests": "For three lone O and C atoms at such boundaries in Ru and Cu, finer meshes at the boundary changed the segregation energy by at most 0.025 eV (2.5%). A finer sum over k-points, with 15 Å of each crystal in place of 11, changed the added resistance by at most 3% of itself. Thicker grains weren't tested with a guest. Without one, grains about 1.7 times as thick changed the resistance by 7% in MoSi2, by 4% in Cu and by under 2% in seven other conductors. On 15 ordered grain boundaries in 11 conductors, 25 Å of each crystal in the slab changed the resistance by at most 0.5%. As a second code, SIESTA with TBtrans repeated 21 of our smaller general boundaries and faults in PBEsol, on the same structures and by the same formula. Of those, 9 had guests, and all were drawn at random. Our DFT code's whole resistance differed from SIESTA's by a median 0.9%, and by at most 19%.", "lab_check": "We found no usable measurement of what a known amount of an impurity adds to a boundary's resistance. On elemental metals' clean boundaries this method missed its lab check, as in earlier studies, since real polycrystals resisted up to several times as much. These energies haven't been compared with measurements.", "geometry": {"chosen": "At random, from the boundaries with unlike planes on the two sides that fit a small periodic cell, are turned by over 15° and lie over 10° from a symmetric one, leaving out those near Σ3 to Σ11. It stands for a general boundary, but isn't a draw from a real film's.", "lower grain": {"plane": "(5 -14 3)", "along_x": "[-1 -1 -3]"}, "upper grain": {"plane": "(-5 -13 6)", "along_x": "[-1 -1 -3]"}, "disorientation_deg": 40.5, "that_smallest_equivalent_rotation's_axis_from_the_boundary's_normal_deg": 90, "sigma": 23, "largest_strain_of_either_grain_in_the_plane_percent": 0.0, "r²SCAN_lattice_constants_A": [3.151, 3.151, 3.151]}, "guests_per_nm2": 0.66, "segregation_energy_eV": {"r²SCAN": -2.01, "PBEsol": -1.96, "RPBE": -1.88}, "resistance": {"r²SCAN": {"specific_resistance_fOhm_m2": 0.965, "conductance_per_fOhm_m2": 0.5598, "perfect_crystal's_ballistic_conductance_per_fOhm_m2": {"lower grain": 1.23, "upper grain": 1.21}, "percent_of_channels_reflected": {"lower grain": 54.4, "upper grain": 53.7}, "percent_that_must_reflect_for_want_of_a_channel_at_the_same_wavevector_of_this_cell": {"lower grain": 4.0, "upper grain": 3.0}, "change_in_the_resistance_on_every_other_k_point_percent": 1.2}, "PBEsol": {"specific_resistance_fOhm_m2": 0.922, "conductance_per_fOhm_m2": 0.582, "perfect_crystal's_ballistic_conductance_per_fOhm_m2": {"lower grain": 1.26, "upper grain": 1.25}, "percent_of_channels_reflected": {"lower grain": 53.9, "upper grain": 53.4}, "percent_that_must_reflect_for_want_of_a_channel_at_the_same_wavevector_of_this_cell": {"lower grain": 4.0, "upper grain": 3.0}, "change_in_the_resistance_on_every_other_k_point_percent": 0.3}, "LAK": {"specific_resistance_fOhm_m2": 1.02, "conductance_per_fOhm_m2": 0.5332, "perfect_crystal's_ballistic_conductance_per_fOhm_m2": {"lower grain": 1.18, "upper grain": 1.16}, "percent_of_channels_reflected": {"lower grain": 54.9, "upper grain": 54.1}, "percent_that_must_reflect_for_want_of_a_channel_at_the_same_wavevector_of_this_cell": {"lower grain": 4.0, "upper grain": 3.0}, "change_in_the_resistance_on_every_other_k_point_percent": 1.4}}, "its_range_across_methods_as_percent_of_their_mean": 10.3, "resistivity_that_one_such_boundary_across_a_line_every_10_nm_would_add_uOhm_cm": {"r²SCAN": 9.65, "PBEsol": 9.22, "LAK": 10.2}, "the_clean_boundary": {"r²SCAN_energy_J_m2": 2.13, "specific_resistance_fOhm_m2": {"r²SCAN": 0.928, "PBEsol": 0.891, "LAK": 0.975}}, "added_resistance": {"fOhm_m2": {"r²SCAN": 0.038, "PBEsol": 0.031, "LAK": 0.047}, "as_percent_of_the_clean": {"r²SCAN": 4.1, "PBEsol": 3.4, "LAK": 4.8}, "agreement": "Every method has the resistance rise.", "fOhm_m2_on_every_other_k_point": {"r²SCAN": 0.039, "PBEsol": 0.031, "LAK": 0.052}}, "the_boundary": {"about": "In r²SCAN, against the perfect crystal with as many atoms. An atom is disturbed if its dozen or so nearest neighbours lie, as a root mean square, over 0.27 Å from their places on either side. Those counts, the distances and the holes are of the host's atoms alone. A guest's neighbours reach to 1.25 times its shortest bond to another element, allowing for the atoms' sizes.", "guests": [{"height_over_the_boundary's_plane_A": 0.7, "neighbours_A": [["Mo", 2.06], ["Mo", 2.09], ["Mo", 2.1], ["Mo", 2.22], ["Mo", 2.22]], "Voronoi_volume_A3": 11.2, "Bader_charge_e": -1.25}], "the_guest_in_the_bulk": {"sort": "an added atom", "neighbours_A": [["Mo", 1.94], ["Mo", 1.94], ["Mo", 2.12], ["Mo", 2.2], ["Mo", 2.28], ["Mo", 2.42]], "Voronoi_volume_A3": 9.8, "Bader_charge_e": -1.28}, "farthest_that_a_host_atom_moved_A": 0.36, "with_the_guests": {"repeat's_area_A2": 150.6, "excess_volume_A3_per_A2": 0.28, "disturbed_atoms_per_nm2": 33.9, "thickness_of_their_layer_A": 5.7, "change_in_pairs_within_3.8_A_per_nm2": {"Mo–Mo": -11.3}, "shortest_distances_A": {"Mo–Mo": {"here": 2.42, "in_the_bulk": 2.73}}, "roomiest_hole's_distance_to_its_atoms_A": {"here": 2.27, "in_the_bulk": 1.76}}, "clean": {"repeat's_area_A2": 150.6, "excess_volume_A3_per_A2": 0.23, "disturbed_atoms_per_nm2": 34.5, "thickness_of_their_layer_A": 5.6, "change_in_pairs_within_3.8_A_per_nm2": {"Mo–Mo": -10.6}, "shortest_distances_A": {"Mo–Mo": {"here": 2.42, "in_the_bulk": 2.73}}, "roomiest_hole's_distance_to_its_atoms_A": {"here": 2.12, "in_the_bulk": 1.76}}}, "structure": {"repeat_in_the_plane_A": [[10.4499, 0.0, 0.0], [0.95, 14.4074, 0.0]], "lower_crystal": {"fills_the_heights_below_A": 0.0, "vectors_A": [[-5.225, 0.0, 0.0], [-0.95, -14.4074, 0.0], [0.475, -5.1992, 0.2078]], "atoms_A": [["Mo", 5.462, 9.803, -0.104]]}, "atoms_between_A": [["Mo", 5.934, 4.622, 0.063], ["Mo", 0.707, 4.62, 0.066], ["Mo", 2.143, 13.807, 0.331], ["Mo", 7.365, 13.805, 0.332], ["Mo", 7.836, 8.609, 0.535], ["Mo", 2.611, 8.607, 0.539], ["Mo", 3.09, 3.425, 0.694], ["Mo", 8.312, 3.426, 0.696], ["Mo", 9.737, 12.611, 0.955], ["Mo", 4.511, 12.606, 0.96], ["Mo", 10.214, 7.423, 1.16], ["Mo", 4.989, 7.422, 1.161], ["Mo", 0.239, 2.24, 1.315], ["Mo", 5.463, 2.24, 1.315], ["Mo", 1.661, 11.414, 1.601], ["Mo", 6.89, 11.416, 1.602], ["Mo", 2.136, 6.242, 1.762], ["Mo", 7.359, 6.24, 1.763], ["Mo", 2.623, 1.032, 1.94], ["Mo", 7.845, 1.032, 1.951], ["Mo", 4.033, 10.229, 2.22], ["Mo", 9.253, 10.231, 2.226], ["Mo", 9.736, 5.061, 2.379], ["Mo", 4.514, 5.062, 2.385], ["Mo", 5.942, 14.244, 2.572], ["Mo", 11.162, 14.246, 2.575], ["Mo", 1.189, 9.048, 2.864], ["Mo", 6.41, 9.039, 2.865], ["Mo", 6.88, 3.871, 2.955], ["Mo", 1.661, 3.868, 2.957], ["Mo", 8.32, 13.044, 3.247], ["Mo", 3.099, 13.031, 3.252], ["Mo", 8.772, 7.871, 3.45], ["Mo", 3.544, 7.867, 3.459], ["Mo", 9.275, 2.675, 3.572], ["Mo", 4.054, 2.676, 3.581], ["Mo", 10.652, 11.87, 3.855], ["Mo", 5.435, 11.842, 3.873], ["Mo", 0.721, 6.664, 4.07], ["Mo", 5.947, 6.666, 4.072], ["Mo", 1.22, 1.477, 4.178], ["Mo", 6.436, 1.483, 4.198], ["Mo", 7.832, 10.682, 4.532], ["Mo", 2.597, 10.678, 4.538], ["Mo", 8.285, 5.483, 4.666], ["Mo", 3.064, 5.479, 4.668], ["Mo", 3.629, 0.255, 4.799], ["Mo", 8.817, 0.272, 4.855], ["Mo", 10.198, 9.506, 5.136], ["Mo", 4.971, 9.497, 5.138], ["Mo", 10.699, 4.292, 5.28], ["Mo", 5.459, 4.283, 5.294], ["Mo", 1.665, 13.517, 5.444], ["Mo", 6.893, 13.497, 5.446], ["Mo", 7.827, 3.126, 5.76], ["Mo", 2.612, 3.128, 5.778], ["Mo", 2.114, 8.268, 5.826], ["Mo", 7.34, 8.28, 5.83], ["Mo", 9.762, 7.099, 6.229], ["Mo", 4.525, 7.085, 6.236], ["Mo", 9.158, 12.375, 6.276], ["Mo", 3.969, 12.368, 6.37], ["Mo", 10.194, 1.929, 6.397], ["Mo", 4.995, 1.89, 6.473], ["Mo", 1.082, 11.121, 6.672], ["Mo", 6.247, 11.117, 6.754], ["Mo", 2.399, 0.761, 6.98], ["Mo", 6.83, 5.904, 7.133], ["Mo", 1.565, 5.894, 7.142], ["Mo", 7.476, 0.836, 7.149], ["Mo", 8.779, 9.892, 7.398], ["Mo", 3.56, 9.873, 7.419], ["Mo", 9.151, 4.541, 7.555], ["Mo", 3.865, 4.556, 7.565], ["Mo", 6.057, 13.905, 7.814], ["Mo", 0.949, 14.243, 7.822], ["Mo", 6.668, 3.226, 8.029], ["Mo", 1.433, 2.863, 8.147], ["Mo", 0.748, 9.004, 8.259], ["Mo", 5.977, 8.984, 8.28], ["Mo", 9.419, 6.931, 8.66], ["Mo", 4.199, 6.94, 8.673], ["O", 10.609, 12.584, 8.821], ["Mo", 2.179, 11.668, 8.944], ["Mo", 7.406, 11.648, 8.972], ["Mo", 8.812, 13.834, 9.193], ["Mo", 3.525, 14.012, 9.202], ["Mo", 4.055, 1.974, 9.232], ["Mo", 9.245, 1.967, 9.235], ["Mo", 10.694, 4.423, 9.676], ["Mo", 5.407, 4.432, 9.708], ["Mo", 1.596, 6.666, 9.821], ["Mo", 6.815, 6.645, 9.835], ["Mo", 4.6, 11.208, 9.914], ["Mo", 3.086, 8.917, 9.952], ["Mo", 8.307, 8.891, 9.96], ["Mo", 9.787, 11.097, 10.06], ["Mo", 6.422, 1.461, 10.371], ["Mo", 5.973, 13.546, 10.398], ["Mo", 11.241, 13.594, 10.506], ["Mo", 1.183, 1.504, 10.542], ["Mo", 7.858, 3.803, 10.713], ["Mo", 2.624, 3.81, 10.724], ["Mo", 9.225, 6.094, 11.087], ["Mo", 3.989, 6.112, 11.109], ["Mo", 5.446, 8.438, 11.187], ["Mo", 10.681, 8.414, 11.196], ["Mo", 6.892, 10.688, 11.363], ["Mo", 1.698, 10.697, 11.368], ["Mo", 3.135, 13.039, 11.602], ["Mo", 8.339, 13.039, 11.619], ["Mo", 8.782, 0.978, 11.765], ["Mo", 3.583, 0.995, 11.769], ["Mo", 10.205, 3.276, 12.036], ["Mo", 4.994, 3.271, 12.048], ["Mo", 6.414, 5.611, 12.295], ["Mo", 1.188, 5.613, 12.301], ["Mo", 2.61, 7.926, 12.472], ["Mo", 7.834, 7.92, 12.475], ["Mo", 4.055, 10.241, 12.611], ["Mo", 9.28, 10.226, 12.613], ["Mo", 5.479, 12.543, 12.802], ["Mo", 10.707, 12.539, 12.833], ["Mo", 5.955, 0.474, 13.025], ["Mo", 0.743, 0.486, 13.063], ["Mo", 7.355, 2.774, 13.218], ["Mo", 2.143, 2.784, 13.252], ["Mo", 8.782, 5.085, 13.505], ["Mo", 3.564, 5.09, 13.511], ["Mo", 10.21, 7.417, 13.708], ["Mo", 4.984, 7.425, 13.712], ["Mo", 6.421, 9.733, 13.879], ["Mo", 1.192, 9.729, 13.886], ["Mo", 7.849, 12.045, 14.061], ["Mo", 2.634, 12.051, 14.067], ["Mo", 9.281, 14.385, 14.284], ["Mo", 4.063, 14.385, 14.292], ["Mo", 9.738, 2.273, 14.503], ["Mo", 4.522, 2.278, 14.512], ["Mo", 0.716, 4.591, 14.743], ["Mo", 5.943, 4.59, 14.754], ["Mo", 2.142, 6.919, 14.955], ["Mo", 7.365, 6.915, 14.961], ["Mo", 3.572, 9.231, 15.133], ["Mo", 8.79, 9.229, 15.14]], "upper_crystal": {"fills_the_heights_above_A": 15.24, "vectors_A": [[-5.225, 0.0, 0.0], [-0.95, -14.4074, 0.0], [1.425, 2.3177, 0.2078]], "atoms_A": [["Mo", 8.794, 9.23, 15.136]]}}, "run_times": ["relaxations of the guest in the boundary's holes, on the learned potential PET-MAD (288 atoms): 1,508 s on 32 vCPUs (AMD EPYC).", "r²SCAN relaxation of the boundary with its guest, in our DFT code (288 atoms): 32 s on one H200.", "r²SCAN single points of the grains' perfect crystals, in our DFT code, 2 runs (1 atoms): 8 to 12 s each on one H200.", "r²SCAN relaxation of the clean boundary, in our DFT code (286 atoms): 16 s on one H200.", "relaxations of the guest in the perfect crystal's holes, on the learned potential PET-MAD (145 atoms): 72 s on 32 vCPUs (AMD EPYC).", "r²SCAN relaxation of the guest in the perfect crystal, in our DFT code, 3 runs (144 to 145 atoms): 22 to 33 s each on one H200.", "r²SCAN single point of the perfect supercell, in our DFT code, 2 runs (144 atoms): 8 to 79 s each on one H200.", "r²SCAN single point of the guest in the perfect crystal, in our DFT code (145 atoms): 90 s on one H200.", "PBEsol relaxation of the bulk, in our DFT code (1 atoms): 7 s on 16 vCPUs (AMD EPYC).", "PBEsol single point of the guest in the perfect crystal, in our DFT code (145 atoms): 57 s on one H200.", "PBEsol single point of the perfect supercell, in our DFT code (144 atoms): 38 s on one H200.", "RPBE relaxation of the bulk, in our DFT code (1 atoms): 9 s on 16 vCPUs (AMD EPYC).", "RPBE single point of the guest in the perfect crystal, in our DFT code (145 atoms): 58 s on one H200.", "RPBE single point of the perfect supercell, in our DFT code (144 atoms): 38 s on one H200.", "r²SCAN single point of the bicrystal with its guests, in our DFT code (288 atoms): 192 s on one H200.", "PBEsol single point of the bicrystal with its guests, in our DFT code (288 atoms): 82 s on one H200.", "PBEsol single points of the grains' perfect crystals, in our DFT code (1 atoms): 18 s on one H200.", "RPBE single point of the bicrystal with its guests, in our DFT code (288 atoms): 94 s on one H200.", "RPBE single points of the grains' perfect crystals, in our DFT code (1 atoms): 10 s on one H200.", "r²SCAN single point of the bicrystal, in our DFT code (286 atoms): 163 s on one H200.", "PBEsol single point of the bicrystal, in our DFT code (286 atoms): 86 s on one H200.", "RPBE single point of the bicrystal, in our DFT code (286 atoms): 91 s on one H200.", "r²SCAN transmission in our DFT code, 2 runs (432 to 433 atoms): 549 to 554 s each on one H200.", "PBEsol transmission in our DFT code, 2 runs (432 to 433 atoms): 509 to 567 s each on one H200.", "LAK transmission in our DFT code, 2 runs (432 to 433 atoms): 600 to 610 s each on one H200.", "r²SCAN relaxation of the boundary with its guests taken out again, in our DFT code (286 atoms): 23 s on one H200."]}